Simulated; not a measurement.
{"reaction": "Ge(SMe)4 → Ge(SMe)3 + SMe", "what": "Loss of SMe from tetrakis(methanethiolato)germane as a radical, in the gas", "ligands": {"SMe": "methanethiolato"}, "about": "Each species is calculated as one uncharged molecule in vacuum, in its lowest form found, whatever its form in a real solid, liquid or vapour. Molecules are chosen to fill series, and some have never been made.", "series": ["Loss of SMe from M(SMe)4 as a radical, in the gas", "Loss of X from GeX4 as a radical, in the gas", "Loss of SMe from Ge(SMe)Z3 as a radical, in the gas"], "method": {"program": "The DFT code, in Gaussian basis sets, with all electrons and scalar relativity (X2C).", "structures": "Shapes, conformers and spins were searched with the learned potential OrbMol-v2. The lowest few of each spin were then relaxed in PBE0-D3(BJ), which also gave the harmonic vibrations. That used x2c-TZVPPall on C and H, and the energies' basis on other atoms.", "energies": "Single points on those structures, each with a search for lower electronic states, in x2c-TZVPPall (quadruple zeta from K on) with added diffuse functions, and with no counterpoise correction. Open shells are unrestricted, and so is a singlet where that lowers it. Each species has the spin that is lowest in ωB97M-V, which is the main method. ωB97M(2) is a double hybrid.", "CCSD(T)": "On restricted Hartree–Fock orbitals, in x2c-TZVPPall, plus MP2's change on going to x2c-QZVPPall with added diffuse functions. Hf to Hg instead have cc-pwCVTZ-PP and cc-pwCVQZ-PP, with core potentials. The valence is correlated, with any shells just under it, and the rest is frozen. It isn't extrapolated to a complete basis.", "thermal_terms": "An ideal gas at 1 bar, of rigid rotors with PBE0-D3(BJ)'s unscaled harmonic vibrations. The entropy of modes under about 100 cm⁻¹ is damped by Grimme's formula. Only one conformer counts, so entropies and free energies of floppy molecules are rough. All the methods share these terms, and the spin–orbit shift.", "charges_and_bond_orders": "Intrinsic charges and spin populations come from the DFT code's own form of intrinsic atomic orbitals, and bond orders are Wiberg–Mayer indices in similar orbitals.", "spin_orbit_coupling": "Only degenerate radicals' first-order lowering is counted, from their PBE0 orbitals, or for a free atom from the DFT code's built-in PBE atom."}, "check_against_measurements": "This reaction counts as unchecked, as the check had too few cases like it. On 36 measured main-group bond enthalpies (nearly all to H, halogens or alkyls, and none of them to Ga or In), ωB97M-V is off by a mean of 10 kJ/mol (3.1%), and passes the marks that were set beforehand.", "check_of_the_search": "Of 139 random reactions that were searched again, with 2.5 times the effort and other random starts, 0 of 263 species and 2 of 32 saddles came out over 4 kJ/mol lower. The largest fall in a barrier was 41 kJ/mol (13%). The reaction enthalpies moved by a mean of 0.1 kJ/mol (0.04%). That leaves out 1 whose repeat hadn't ended.", "products_less_reactants": {"enthalpy_at_298_K_kJ_per_mol": {"ωB97M-V": 300.6, "PBE0-D3(BJ)": 294.3, "r²SCAN-D4": 282.4, "ωB97M(2)": 310.3, "CCSD(T)": 306.1}, "agreement": "The 5 values agree on its sign. They span 28 kJ/mol, or 9% of ωB97M-V's.", "its_parts_kJ_per_mol": {"ωB97M-V electronic energy": 313.2, "spin–orbit shift": -2.2, "PBE0-D3(BJ) zero-point energy": -11.8, "heating to 298 K": 1.5}, "PBE0-D3(BJ)_entropy_at_298_K_J_per_mol_K": 191, "ωB97M-V_Gibbs_energy_at_1_bar_kJ_per_mol": {"298 K": 244, "500 K": 203, "700 K": 163}, "D3(BJ)_dispersion's_part_of_PBE0's_value_kJ_per_mol": 18.9}, "the_broken_bond_in_PBE0-D3(BJ)": {"ligand": "SMe", "distances_Å": {"Ge–S": 2.21}, "bond_order": 0.92, "relaxed_force_constant_N_per_m": 212, "ligand's_intrinsic_charge_e": -0.16, "ligand's_Bader_charge_e": -0.37, "electronic_energy_to_part_the_unrelaxed_fragments_kJ_per_mol": 311, "their_relaxation_afterwards_kJ_per_mol": {"the rest": -4, "the ligand": -1}}, "ceilings_on_the_rate": {"method": "A rough ceiling, as no path was searched: the equilibrium constant, times the rate at which the two products would rejoin if every collision of hard spheres 5 Å across did so, and at most kT/h. A barrier to rejoining, a change of spin or the need to line up makes the real rate lower, perhaps by powers of ten. It's the forward rate alone, in the high-pressure limit, so a small molecule at a reactor's pressure can be far slower, and a surface far faster. The rates aren't checked against measurements, and an error of 10 kJ/mol changes one 8-fold at 300 °C. The methods share their entropies, whose error can be tenfold too, and isn't in the spread.", "200 °C": {"log10_of_the_rate_per_s": {"ωB97M-V": -13.2, "PBE0-D3(BJ)": -12.5, "r²SCAN-D4": -11.2, "ωB97M(2)": -14.3, "CCSD(T)": -13.8}, "spread_across_methods_in_powers_of_ten": 3.1, "in_ωB97M-V": {"set_by": "the products' parting", "ΔH_kJ_per_mol": 299, "log10_of_the_prefactor_of_exp(−ΔH/RT)_per_s": 19.8}}, "300 °C": {"log10_of_the_rate_per_s": {"ωB97M-V": -7.4, "PBE0-D3(BJ)": -6.9, "r²SCAN-D4": -5.8, "ωB97M(2)": -8.3, "CCSD(T)": -7.9}, "spread_across_methods_in_powers_of_ten": 2.5, "in_ωB97M-V": {"set_by": "the products' parting", "ΔH_kJ_per_mol": 298, "log10_of_the_prefactor_of_exp(−ΔH/RT)_per_s": 19.8}}, "400 °C": {"log10_of_the_rate_per_s": {"ωB97M-V": -3.4, "PBE0-D3(BJ)": -2.9, "r²SCAN-D4": -2.0, "ωB97M(2)": -4.1, "CCSD(T)": -3.8}, "spread_across_methods_in_powers_of_ten": 2.2, "in_ωB97M-V": {"set_by": "the products' parting", "ΔH_kJ_per_mol": 297, "log10_of_the_prefactor_of_exp(−ΔH/RT)_per_s": 19.7}}}, "species": [{"species": "Ge(SMe)4", "name": "tetrakis(methanethiolato)germane", "formula": "C4H12GeS4", "spin": "singlet", "starts_relaxed": {"by the learned potential": 32, "by DFT, until clearly higher": 2}, "in_PBE0-D3(BJ)": {"bonds_to_the_centre": [{"ligand": "SMe", "count": 4, "distances_Å": {"Ge–S": 2.21}, "bond_order": 0.92, "relaxed_force_constant_N_per_m": 212, "ligand's_intrinsic_charge_e": -0.16}], "angles_degrees": {"S–Ge–S": [104, 112]}, "centre's_charge_e": {"intrinsic": 0.63, "Bader": 1.46}, "dipole_moment_D": 0.01, "highest_filled_level_eV": -6.86, "orbital_gap_eV": 5.82, "zero_point_energy_kJ_per_mol": 413.6, "entropy_at_298_K_J_per_mol_K": 529, "strongest_harmonic_infrared_bands_[cm⁻¹,km/mol]": [[410, 118], [434, 45], [972, 36], [1477, 44], [3063, 75]], "atoms_Å": "Ge 0.000 0.000 0.000; C -1.895 -1.010 2.158; S -0.125 -1.236 1.828; H -2.109 -1.549 3.079; H -2.130 0.045 2.292; H -2.495 -1.420 1.347; C 2.023 0.918 -2.084; S 2.110 -0.170 -0.634; H 1.318 0.530 -2.817; H 1.735 1.927 -1.794; H 3.023 0.935 -2.516; C -0.796 -2.400 -1.698; S -1.398 -0.692 -1.565; H -0.912 -2.925 -0.751; H -1.407 -2.883 -2.459; H 0.248 -2.419 -2.004; C 0.664 2.485 1.627; S -0.586 2.098 0.369; H 1.668 2.390 1.216; H 0.491 3.518 1.927; H 0.557 1.832 2.491"}}, {"species": "Ge(SMe)3", "name": "tris(methanethiolato)germanium", "formula": "C3H9GeS3", "spin": "doublet", "⟨S²⟩_in_ωB97M-V": 0.755, "starts_relaxed": {"by the learned potential": 40, "by DFT, until clearly higher": 3}, "in_PBE0-D3(BJ)": {"bonds_to_the_centre": [{"ligand": "SMe", "count": 2, "distances_Å": {"Ge–S": 2.224}, "bond_order": 1.03, "relaxed_force_constant_N_per_m": 194, "ligand's_intrinsic_charge_e": -0.12}, {"ligand": "SMe", "count": 1, "distances_Å": {"Ge–S": 2.251}, "bond_order": 0.93, "relaxed_force_constant_N_per_m": 163, "ligand's_intrinsic_charge_e": -0.17}], "angles_degrees": {"S–Ge–S": [103, 110]}, "centre's_charge_e": {"intrinsic": 0.41, "Bader": 1.05}, "centre's_intrinsic_spin_population": 0.57, "dipole_moment_D": 1.29, "highest_filled_level_eV": -5.88, "orbital_gap_eV": 2.57, "zero_point_energy_kJ_per_mol": 308.4, "entropy_at_298_K_J_per_mol_K": 476, "strongest_harmonic_infrared_bands_[cm⁻¹,km/mol]": [[398, 102], [964, 22], [974, 16], [1475, 30], [3061, 61]], "atoms_Å": "Ge 0.000 0.000 0.000; C 2.035 -0.600 2.245; S 1.085 0.860 1.741; H 2.495 -1.079 1.382; H 2.814 -0.245 2.919; H 1.404 -1.311 2.775; C -1.541 1.042 -2.468; S -0.940 1.790 -0.928; H -0.770 0.420 -2.922; H -2.439 0.454 -2.290; H -1.781 1.866 -3.138; C 2.538 0.510 -1.741; S 1.468 -0.926 -1.435; H 3.005 0.847 -0.818; H 1.970 1.327 -2.183; H 3.306 0.180 -2.440"}}, {"species": "SMe", "name": "methanethiyl radical", "formula": "CH3S", "smiles": "C[S]", "spin": "doublet", "⟨S²⟩_in_ωB97M-V": 0.753}], "run_times": ["search over shapes, conformers and spins, with the learned potential OrbMol-v2, 3 runs (5 to 21 atoms): 11 to 196 s each on 4 vCPUs (AMD EPYC, Intel Xeon).", "PBE0-D3(BJ) relaxations and vibrations, in the DFT code, 2 runs (16 to 21 atoms): 355 to 471 s each on 8 vCPUs (AMD EPYC, Intel Xeon).", "single points in four functionals, with PBE0's charges and bond orders, in the DFT code, 2 runs (16 to 21 atoms): 90 to 137 s each on 8 vCPUs (AMD EPYC).", "PBE0-D3(BJ) relaxations and vibrations, in the DFT code (5 atoms): 32 s on 4 vCPUs (AMD EPYC).", "single points in four functionals, with PBE0's charges and bond orders, in the DFT code (5 atoms): 24 s on 4 vCPUs (AMD EPYC).", "CCSD(T) in a triple-zeta basis, and MP2 in a quadruple-zeta one, in the DFT code (21 atoms): 22 s on one H200.", "CCSD(T) in a triple-zeta basis, and MP2 in a quadruple-zeta one, in the DFT code, in which at least one calculation stopped for want of memory (16 atoms): 109 s on 16 vCPUs (AMD EPYC).", "CCSD(T) in a triple-zeta basis, and MP2 in a quadruple-zeta one, in the DFT code (16 atoms): 944 s on 32 vCPUs (Intel Xeon).", "CCSD(T) in a triple-zeta basis, and MP2 in a quadruple-zeta one, in the DFT code (5 atoms): 15 s on 4 vCPUs (AMD EPYC).", "PBE0-D3(BJ) single points of the two unrelaxed fragments, in the DFT code (16 atoms): 8 s on 8 vCPUs (AMD EPYC)."]}